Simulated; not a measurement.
{"property": "formation energy and charge levels of a defect in a 2D semiconductor or insulator", "host": "monolayer MoSe₂ (2H)", "formula": "MoSe2", "defect": "Be on a site of Mo", "symbol": "Be_Mo", "series": ["Atoms on a site of Mo, in monolayer MoSe₂, with what is put in changing", "Monolayers with Be on the site of a cation, with the host changing"], "method": "Plane-wave PAW DFT in our DFT code, on a free-standing monolayer that repeats only in its plane, with no symmetry and no vibrations. r²SCAN+rVV10 made 82 rough relaxations in a cell of 48 sites at one k-point, from different sites, remade bonds, random moves and net spins, and from the lowest neutral shapes among 120 relaxations in a learned potential. The search had no starts from the learned potential PET-MAD. In 3,051 other cases its starts gave a neutral form over 0.1 eV (4% of a typical gap) below the other first starts' in 1.0%, and such a form of another defect in 2.4%. That test covered only neutral states. r²SCAN+rVV10 relaxed the lowest few at each charge in the main cell of 108 sites at Γ, and HSE06, which has no dispersion here, relaxed the lowest few of those, and each charge's shape at the next. r²SCAN+rVV10 also tried HSE06's lowest. rev-vdW-DF2 relaxed only r²SCAN+rVV10's lowest, or failing that HSE06's. Each of these three functionals has its own lattice, which is held. Forces were brought under 0.025 eV/Å. The charges from −2 to +2 were tried. The screened hybrid is a single point on HSE06's structure. It is r²SCAN with a share of exact exchange that follows the sheet's calculated screening, from 6% at short range to 100% at long range. Spin–orbit coupling is only in the values that name it, which are single points with any moment along the normal. Each listed charge's lowest state in the main cell was tested by our DFT code's search for lower electronic states. A charged cell is corrected to a lone defect by our own form of the dielectric-slab correction (after Komsa and others, Phys. Rev. X 4, 031044), with r²SCAN+rVV10's static polarisabilities and the far atoms' potentials.", "lab_check_and_known_error": "This kind missed its lab check for levels, sites and ionisation energies, and passed it for the type of doping. The levels were measured by tunnelling in Mo and W dichalcogenides on substrates, while these sheets are free, and are themselves uncertain by 0.1 to 0.35 eV. With spin–orbit shifts added, HSE06's one-electron levels missed 21 measured depths by 0.30 eV on average (14% of the gap, against a mark of 10%), mostly by being shallower, and ordered 87% of clearly different pairs rightly. Its charge transition levels missed 12 by 0.29 eV (15%), the screened hybrid's by 0.27 (14%), and both ordered only 55% rightly. HSE06 had the measured type of doping in 24 of 26 cases, and the site, shape or spin in 10 of 14, some of them measured on thicker crystals, and two hosts' ionisation energies missed by 3% on average. Before doubtful measurements were set aside those were 25 of 29, 10 of 15 and, for three hosts, 6%. No formation energy was checked against a measurement. In r²SCAN+rVV10, and mostly in Mo and W dichalcogenides, a cell about twice as large moved formation energies and levels by 0.02 eV on average (under 1% of the mean energy or gap), though a shallow carrier's can move by 0.2. In that functional VASP repeated 49 formation energies to 0.02 eV on average (0.7% of their mean size), and 99 levels to under 0.01 eV (0.3% of the gap). In 59 cases from across this kind, a search with three times the starts found an HSE06 state that was over 0.1 eV lower (4% of a typical gap) at 10 of 195 charges, by up to 0.85 eV, though at none in a Mo or W dichalcogenide.", "definitions": "A defect counts as named while its guests stay near their sites and no other atom leaves its own by most of a bond. Other defects of the same atoms, such as swaps, weren't searched in full. Charge transition levels are thermodynamic, between the lowest shapes and spins found at each charge, and include the weakly screened energy of charging a sheet in vacuum. Of the band gaps, only the screened hybrid's and G₀W₀'s have that energy too, so a level just beyond another method's edge (a negative depth) can be inside a free sheet's gap. The screened hybrid's depths can be a few tenths of an eV too large, as its gap is mostly wider than G₀W₀'s and lacks spin–orbit coupling. A substrate or a dielectric would narrow the gap, and make donors and acceptors shallower. A carrier spreads over the cell if its mean weight on the outer half of the atoms is over 60% of that on all. A charge that is only such a carrier isn't counted, and a method that doesn't hold a charge has no value for its levels. A defect that is positive at mid-gap acts as a donor, and one that is negative as an acceptor, while a neutral one may still be a deep trap. There two charges are given where a level lies within 0.1 eV, and a neutral defect's spread carrier counts as given up. The screening length is 2π times the in-plane polarisability. One-electron levels are Kohn–Sham eigenvalues above that method's valence band, aligned by the far atoms with no charge correction. They're among the ten bands on either side of the last filled one, less those that spread over the cell. Without spin or spin–orbit coupling each holds two electrons. HSE06's solid reservoirs have r²SCAN+rVV10's cells, which are scaled to its own minimum unless they hold layers, chains or molecules. In a limit that is rich in one of the host's elements, the monolayer sets the other's, and no further compound is considered. A method in which the monolayer is unstable against its elements has no such limits. Heights count from the bent sheet, and nearest atoms are in Å from the defect's middle, with z along the normal. Moments are Hirshfeld's. A small v is a vacancy.", "notes": ["Be_Mo(0) has another spin within 0.05 eV in HSE06, so its spin is undecided.", "Be_Mo(-2) has another spin within 0.05 eV in HSE06, so its spin is undecided.", "Be_Mo(-2) has opposed moments in HSE06, which favours them, so it may be a broken-symmetry stand-in for the true spin state. Its largest moment is 0.7 μB there, and 0.6 in r²SCAN+rVV10.", "In r²SCAN+rVV10 the level to the charge +2 lies well inside the valence band, and isn't listed.", "In HSE06 the charge +1 is stable over less than 0.15 eV, which is within the method's error.", "In HSE06 the charge -2 is stable over less than 0.15 eV, which is within the method's error."], "host_values": {"lattice_constants_Å": {"HSE06": [3.281], "r²SCAN+rVV10": [3.304], "rev-vdW-DF2": [3.304]}, "bonds_in_HSE06_Å": {"Mo–Se": [2.51]}, "band_gap_eV": {"HSE06": 1.98, "screened hybrid": 2.44, "r²SCAN+rVV10": 1.57, "rev-vdW-DF2": 1.49, "r²SCAN+rVV10 with spin–orbit coupling": 1.46, "G₀W₀ from r²SCAN, on HSE06's structure": 2.18}, "valence_band_from_the_vacuum_eV": {"HSE06": -5.72, "screened hybrid": -5.99, "r²SCAN+rVV10": -5.58, "rev-vdW-DF2": -5.53, "r²SCAN+rVV10 with spin–orbit coupling": -5.48}, "static_screening_length_in_r²SCAN+rVV10_Å": 49.5, "carriers_trapped_by_the_perfect_sheet": {"about": "In the same cells and methods, the sheet with no defect was searched for a pair of holes or of electrons that traps itself, from joined atoms and broken bonds, and in HSE06 for a single carrier, from a few distortions. A positive depth means that they are lower trapped than in the band, and a negative one that the state is metastable. No barrier to trapping was calculated, and none of this was checked against a measurement.", "states": [{"carriers": "an electron", "structure_in_HSE06": "No bond is made or broken. The largest moment is 0.53 μB, on Mo.", "transition": "(0/-1)", "below_the_conduction_band_eV": {"HSE06": -0.29, "screened hybrid": -0.07}}]}, "formation_energy_eV_per_formula_unit": {"HSE06": -2.31, "r²SCAN+rVV10": -2.05, "rev-vdW-DF2": -1.85}}, "formation_energy_when_neutral_eV": {"from hcp Be and bcc Mo": {"HSE06": 4.42, "r²SCAN+rVV10": 4.1, "rev-vdW-DF2": 4.02}, "on the two limits": "They are lower bounds, since a guest's own compounds with the host's elements may form first, which can raise them by several eV.", "Mo-rich, with Be from hcp Be": {"HSE06": 4.42, "r²SCAN+rVV10": 4.1, "rev-vdW-DF2": 4.02}, "Se-rich, with Be from hcp Be": {"HSE06": 2.11, "r²SCAN+rVV10": 2.05, "rev-vdW-DF2": 2.17}}, "charge_with_the_Fermi_level_at_mid_gap": {"HSE06": "0 or -1", "screened hybrid": "0 or -1", "r²SCAN+rVV10": "0 or -1", "rev-vdW-DF2": "0"}, "charges_stable_within_the_gap": {"HSE06": [1, 0, -1, -2], "screened hybrid": [1, 0, -1, -2]}, "charge_transition_levels": [{"transition": "(+1/0)", "from_the_vacuum_eV": {"HSE06": -5.66, "screened hybrid": -5.65, "r²SCAN+rVV10": -5.64, "rev-vdW-DF2": -5.57, "r²SCAN+rVV10 with spin–orbit coupling": -5.62}, "above_the_valence_band_eV": {"HSE06": 0.06, "screened hybrid": 0.33, "r²SCAN+rVV10": -0.06, "rev-vdW-DF2": -0.03, "r²SCAN+rVV10 with spin–orbit coupling": -0.14}, "below_the_conduction_band_eV": {"HSE06": 1.92, "screened hybrid": 2.1, "r²SCAN+rVV10": 1.63, "rev-vdW-DF2": 1.53, "r²SCAN+rVV10 with spin–orbit coupling": 1.6}}, {"transition": "(0/-1)", "from_the_vacuum_eV": {"HSE06": -4.71, "screened hybrid": -4.72, "r²SCAN+rVV10": -4.73, "rev-vdW-DF2": -4.69, "r²SCAN+rVV10 with spin–orbit coupling": -4.72}, "above_the_valence_band_eV": {"HSE06": 1.01, "screened hybrid": 1.27, "r²SCAN+rVV10": 0.85, "rev-vdW-DF2": 0.85, "r²SCAN+rVV10 with spin–orbit coupling": 0.76}, "below_the_conduction_band_eV": {"HSE06": 0.97, "screened hybrid": 1.17, "r²SCAN+rVV10": 0.72, "rev-vdW-DF2": 0.65, "r²SCAN+rVV10 with spin–orbit coupling": 0.7}}, {"transition": "(-1/-2)", "from_the_vacuum_eV": {"HSE06": -3.75, "screened hybrid": -3.74, "r²SCAN+rVV10": -3.77, "rev-vdW-DF2": -3.84, "r²SCAN+rVV10 with spin–orbit coupling": -3.77}, "above_the_valence_band_eV": {"HSE06": 1.97, "screened hybrid": 2.25, "r²SCAN+rVV10": 1.81, "rev-vdW-DF2": 1.7, "r²SCAN+rVV10 with spin–orbit coupling": 1.71}, "below_the_conduction_band_eV": {"HSE06": 0.01, "screened hybrid": 0.19, "r²SCAN+rVV10": -0.24, "rev-vdW-DF2": -0.2, "r²SCAN+rVV10 with spin–orbit coupling": -0.25}}], "agreement_of_the_methods": "HSE06, r²SCAN+rVV10 and rev-vdW-DF2 agree on the sign of the formation energy from the elements, and span 0.40 eV, or 9% of the largest. HSE06, screened hybrid, r²SCAN+rVV10 and rev-vdW-DF2 agree on its charge at mid-gap, though a level lies close to there. From the vacuum, the 4 functionals' (+1/0) levels span 0.09 eV, or 5% of HSE06's gap. From the vacuum, the 4 functionals' (0/-1) levels span 0.04 eV, or 2% of HSE06's gap. From the vacuum, the 4 functionals' (-1/-2) levels span 0.10 eV, or 5% of HSE06's gap.", "states": [{"charge": 1, "method": "HSE06", "net_spin_μB": 1, "structure": "One Be lies 0.82 Å along the normal and 0.32 Å sideways from a site of Mo, with 4 Se at 2.15, 2.22, 2.25 and 2.37 Å. From it, that site's other neighbours are 2 Se at 3.27 and 3.50 Å. The sheet bends by 0.2 Å across the cell.", "largest_moments_μB": ["Mo 0.51", "Mo 0.38"], "Bader_charges_e": ["Be +1.60"], "one_electron_levels_in_the_gap_eV": {"HSE06": ["0.04: up, filled, 66% on Mo, 33% on Se", "0.73: up, empty, 64% on Mo, 34% on Se", "0.87: up, empty, 62% on Mo, 37% on Se", "1.79: up, empty, 77% on Mo, 23% on Se", "0.74: down, empty, 63% on Mo, 34% on Se", "0.86: down, empty, 61% on Mo, 38% on Se", "1.15: down, empty, 66% on Mo, 31% on Se"], "r²SCAN+rVV10 with spin–orbit coupling": ["0.01: filled", "0.29 (×2): empty", "0.42 (×2): empty", "0.62: empty", "1.31: empty"]}, "charge_correction_eV": 0.68, "nearest_atoms": ["Be 0.00 0.00 -0.88", "Se 1.07 -0.63 1.14", "Se 1.57 -0.93 -2.02", "Se -0.26 2.06 -1.65", "Se -1.97 -0.85 -1.55", "Se -0.26 2.09 1.62", "Se -2.09 -0.95 1.75", "Mo 3.06 0.15 -0.20", "Mo 1.41 -2.73 -0.17", "Mo -1.89 3.04 0.10", "Mo -3.63 0.06 0.13", "Mo 1.41 3.04 -0.04", "Mo -2.02 -2.77 0.06", "Se -0.35 -3.65 -1.68", "Se 3.02 2.10 -1.75"], "next_states_found": [{"higher_by_eV": {"HSE06": 0.05}, "net_spin_μB": 1, "structure": "One Be lies 0.78 Å along the normal and 0.33 Å sideways from a site of Mo, with 4 Se at 2.15, 2.23 (×2) and 2.35 Å. From it, that site's other neighbours are 2 Se at 3.31 and 3.35 Å. The sheet bends by 0.1 Å across the cell. Its moments are opposed (a broken-symmetry state), so this isn't a true gap between multiplets."}, {"higher_by_eV": {"HSE06": 0.12}, "net_spin_μB": 3, "structure": "One Be lies 0.72 Å along the normal and 0.39 Å sideways from a site of Mo, with 4 Se at 2.13, 2.25 (×2) and 2.28 Å. From it, that site's other neighbours are 2 Se at 3.29 and 3.32 Å. The sheet bends by 0.1 Å across the cell."}]}, {"charge": 0, "method": "HSE06", "net_spin_μB": 2, "structure": "One Be lies 0.78 Å along the normal and 0.30 Å sideways from a site of Mo, with 4 Se at 2.15, 2.24 (×2) and 2.29 Å. From it, that site's other neighbours are 2 Se at 3.36 Å. The sheet bends by 0.2 Å across the cell.", "largest_moments_μB": ["Mo 0.51", "Mo 0.51", "Mo 0.40", "Mo 0.40", "Se 0.08"], "Bader_charges_e": ["Be +1.60"], "one_electron_levels_in_the_gap_eV": {"HSE06": ["0.13 (×2): up, filled, 62% on Mo, 36% on Se", "1.00: up, empty, 61% on Mo, 38% on Se", "1.76: up, empty, 75% on Mo, 25% on Se", "0.03: down, filled, 74% on Se, 25% on Mo", "1.06: down, empty, 58% on Mo, 41% on Se", "1.18: down, empty, 67% on Mo, 31% on Se", "1.34: down, empty, 67% on Mo, 30% on Se"], "r²SCAN+rVV10 with spin–orbit coupling": ["0.07: filled", "0.12: filled", "0.54: empty", "0.59: empty", "0.68: empty", "0.79: empty", "1.30: empty"]}, "nearest_atoms": ["Be 0.00 0.00 -0.84", "Se 1.02 -0.59 1.13", "Se 1.56 -0.90 -2.02", "Se -0.24 2.09 -1.59", "Se -1.93 -0.84 -1.59", "Se -0.22 2.20 1.69", "Se -2.02 -0.91 1.69", "Mo 3.06 0.15 -0.19", "Mo 1.39 -2.73 -0.19", "Mo -1.85 3.08 0.13", "Mo -3.60 0.05 0.13", "Mo 1.43 3.09 0.00", "Mo -1.97 -2.79 0.00", "Se 3.02 2.11 -1.72", "Se -0.32 -3.67 -1.72"], "next_states_found": [{"higher_by_eV": {"HSE06": 0.01}, "net_spin_μB": 0, "structure": "One Be lies 0.78 Å along the normal and 0.30 Å sideways from a site of Mo, with 4 Se at 2.16, 2.23 (×2) and 2.31 Å. From it, that site's other neighbours are 2 Se at 3.36 Å. The sheet bends by 0.2 Å across the cell. Its moments are opposed (a broken-symmetry state), so this isn't a true gap between multiplets."}, {"higher_by_eV": {"HSE06": 0.17}, "net_spin_μB": 4, "structure": "One Be lies 0.68 Å along the normal and 0.43 Å sideways from a site of Mo, with 4 Se at 2.14, 2.25 (×2) and 2.27 Å. From it, that site's other neighbours are 2 Se at 3.28 Å."}]}, {"charge": -1, "method": "HSE06", "net_spin_μB": 3, "structure": "One Be lies 0.74 Å along the normal and 0.33 Å sideways from a site of Mo, with 4 Se at 2.16, 2.24 (×2) and 2.29 Å. From it, that site's other neighbours are 2 Se at 3.34 Å. The sheet bends by 0.1 Å across the cell.", "largest_moments_μB": ["Mo 0.59", "Mo 0.59", "Mo 0.40", "Mo 0.40", "Mo 0.36", "Mo 0.36", "Se 0.08"], "Bader_charges_e": ["Be +1.61"], "one_electron_levels_in_the_gap_eV": {"HSE06": ["0.03: up, filled, 59% on Se, 38% on Mo", "0.24: up, filled, 64% on Mo, 32% on Se", "0.32: up, filled, 52% on Se, 47% on Mo", "0.42: up, filled, 55% on Mo, 44% on Se", "1.72: up, empty, 75% on Mo, 25% on Se", "0.30: down, filled, 79% on Se, 19% on Mo", "1.35: down, empty, 66% on Mo, 31% on Se", "1.45: down, empty, 64% on Mo, 34% on Se", "1.58: down, empty, 65% on Mo, 33% on Se"], "r²SCAN+rVV10 with spin–orbit coupling": ["0.01: filled", "0.21 (×2): filled", "0.27: filled", "0.37: filled", "0.84: empty", "0.92: empty", "1.04: empty", "1.31: empty"]}, "charge_correction_eV": 0.75, "nearest_atoms": ["Be 0.00 0.00 -0.81", "Se 1.05 -0.61 1.14", "Se 1.56 -0.90 -2.01", "Se -0.27 2.07 -1.59", "Se -1.93 -0.80 -1.59", "Se -2.02 -0.87 1.70", "Se -0.26 2.19 1.70", "Mo 1.42 -2.73 -0.19", "Mo 3.07 0.14 -0.19", "Mo -1.92 3.07 0.09", "Mo -3.62 0.12 0.09", "Mo 1.36 3.11 0.01", "Mo -2.01 -2.73 0.01", "Se 2.97 2.12 -1.70", "Se -0.35 -3.63 -1.70"], "next_states_found": [{"higher_by_eV": {"HSE06": 0.05}, "net_spin_μB": 1, "structure": "One Be lies 0.75 Å along the normal and 0.33 Å sideways from a site of Mo, with 4 Se at 2.16, 2.23 (×2) and 2.28 Å. From it, that site's other neighbours are 2 Se at 3.35 Å. The sheet bends by 0.1 Å across the cell. Its moments are opposed (a broken-symmetry state), so this isn't a true gap between multiplets."}]}, {"charge": -2, "method": "HSE06", "net_spin_μB": 2, "structure": "One Be lies 0.74 Å along the normal and 0.33 Å sideways from a site of Mo, with 4 Se at 2.16, 2.22 and 2.25 (×2) Å. From it, that site's other neighbours are 2 Se at 3.26 and 3.39 Å. The sheet bends by 0.1 Å across the cell.", "largest_moments_μB": ["Mo 0.68", "Mo 0.52", "Mo 0.51", "Mo -0.44", "Mo 0.40", "Se 0.18", "Mo 0.08"], "Bader_charges_e": ["Be +1.61"], "one_electron_levels_in_the_gap_eV": {"HSE06": ["0.14: up, filled, 65% on Se, 32% on Mo", "0.40: up, filled, 51% on Mo, 48% on Se", "0.51: up, filled, 61% on Mo, 37% on Se", "0.59: up, filled, 61% on Mo, 37% on Se", "1.90: up, empty, 67% on Mo, 32% on Se", "0.05: down, filled, 55% on Se, 43% on Mo", "0.34: down, filled, 76% on Se, 22% on Mo", "0.65: down, filled, 63% on Mo, 35% on Se", "1.57: down, empty, 59% on Mo, 39% on Se", "1.62: down, empty, 65% on Mo, 33% on Se"], "r²SCAN+rVV10 with spin–orbit coupling": ["0.13: filled", "0.28: filled", "0.38: filled", "0.52: filled", "0.57: filled", "0.65: filled", "1.06: empty", "1.10: empty"]}, "charge_correction_eV": 2.96, "nearest_atoms": ["Be 0.00 0.00 -0.80", "Se 1.01 -0.61 1.12", "Se 1.55 -0.91 -2.01", "Se -0.27 2.05 -1.61", "Se -1.94 -0.83 -1.55", "Se -0.25 2.13 1.65", "Se -2.05 -0.93 1.73", "Mo 3.06 0.16 -0.19", "Mo 1.45 -2.74 -0.17", "Mo -1.90 3.05 0.08", "Mo -3.63 0.10 0.10", "Mo 1.40 3.08 -0.01", "Mo -2.05 -2.77 0.04", "Se -0.36 -3.62 -1.67", "Se 2.99 2.11 -1.73"], "next_states_found": [{"higher_by_eV": {"HSE06": 0.01}, "net_spin_μB": 0, "structure": "One Be lies 0.76 Å along the normal and 0.32 Å sideways from a site of Mo, with 4 Se at 2.16 and 2.23 (×3) Å. From it, that site's other neighbours are 2 Se at 3.33 Å. The sheet bends by 0.2 Å across the cell. Its moments are opposed (a broken-symmetry state), so this isn't a true gap between multiplets."}, {"higher_by_eV": {"HSE06": 0.17}, "net_spin_μB": 0, "structure": "One Be lies 0.75 Å along the normal and 0.26 Å sideways from a site of Mo, with 4 Se at 2.15 and 2.23 (×3) Å. From it, that site's other neighbours are 2 Se at 3.29 Å. The sheet bends by 0.2 Å across the cell."}]}], "run_times": ["r²SCAN+rVV10 single point in our DFT code (48 atoms): 16 s on 4 vCPUs (AMD EPYC).", "r²SCAN+rVV10 rough relaxations of the search, up to eight in turn, in our DFT code, 21 runs (48 atoms): 76 to 1,344 s each on 4 vCPUs (AMD EPYC 9755).", "relaxations with a learned potential, and not DFT (48 atoms): 3 s on one shared H100.", "r²SCAN+rVV10 single point in our DFT code, 6 runs (108 atoms): 37 to 241 s each on 16 vCPUs (AMD EPYC, AMD EPYC 9755, Intel Xeon 6975P-C).", "r²SCAN+rVV10 relaxation in our DFT code, 16 runs (108 atoms): 123 to 441 s each on 16 vCPUs (AMD EPYC 9755, Intel Xeon 6975P-C).", "HSE06 single point in our DFT code (108 atoms): 18 s on one H200.", "HSE06 relaxation in our DFT code, 16 runs (108 atoms): 13 to 44 s each on one H100.", "HSE06 search for a lower electronic state in our DFT code, 4 runs (108 atoms): 50 to 70 s each on one H100.", "r²SCAN+rVV10 search for a lower electronic state in our DFT code, 7 runs (108 atoms): 454 to 2,154 s each on 16 vCPUs (AMD EPYC 9755, Intel Xeon 6975P-C).", "screened hybrid single point in our DFT code (108 atoms): 23 s on one H200.", "screened hybrid single point with a search for a lower electronic state in our DFT code, 4 runs (108 atoms): 114 to 142 s each on one H100.", "rev-vdW-DF2 single point in our DFT code (108 atoms): 30 s on 16 vCPUs (AMD EPYC).", "rev-vdW-DF2 relaxation with a search for a lower electronic state in our DFT code, 4 runs (108 atoms): 368 to 397 s each on 16 vCPUs (AMD EPYC 9755).", "r²SCAN+rVV10 spin–orbit single point in our DFT code (108 atoms): 14 s on one H200.", "r²SCAN+rVV10 spin–orbit single point with a search for a lower electronic state in our DFT code, 4 runs (108 atoms): 53 to 63 s each on one H100."]}